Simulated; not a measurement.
{"formula": "C10H22MgN4O16P4", "space_group": "P-1", "property": "electric field gradients and quadrupole couplings", "method": {"name": "r²SCAN+rVV10", "program": "dft", "known_error": "In our tests on 74 crystals, 83 quadrupole couplings of various elements lay typically 10% from the measured ones, and within 25% four times in five, though small ones can be far off."}, "notes": ["The gradients are for atoms at rest. Vzz is the tensor's principal value of largest size. A coupling is the size of eQVzz/h, for the isotope's tabulated quadrupole moment Q (Stone, IAEA, INDC(NDS)-0833, 2021). A site's number counts its element's sites in the structure's order.", "Our tests had no ²H, and no ¹⁴N in a molecule. Where water or a CH₃, NH₃ or NH₄ group turns, a measured coupling is an average, and can be far smaller.", "The remaining notes are on the crystal's structure and ground state.", "In a crystal of molecules, the gap in r²SCAN+rVV10 was typically 35 to 45% narrower than by G₀W₀ in our tests."], "caution": "Some of these results are doubtful; see the notes after them.", "structure": {"cell": {"a": 7.219, "b": 8.465, "c": 9.522, "alpha": 105.22, "beta": 109.98, "gamma": 97.5}, "sites": [["N", "2i", 0.1514, 0.9174, 0.4109], ["N", "2i", 0.2481, 0.846, 0.6209], ["H", "2i", 0.0078, 0.6259, 0.5426], ["H", "2i", 0.0197, 0.6834, 0.9872], ["H", "2i", 0.1117, 0.2889, 0.7318], ["H", "2i", 0.149, 0.9871, 0.3352], ["H", "2i", 0.2499, 0.7643, 0.0329], ["H", "2i", 0.2666, 0.8187, 0.8326], ["H", "2i", 0.3254, 0.5433, 0.3882], ["H", "2i", 0.3509, 0.5346, 0.0329], ["H", "2i", 0.3908, 0.453, 0.6429], ["H", "2i", 0.4163, 0.072, 0.6144], ["H", "2i", 0.4759, 0.9622, 0.8432], ["Mg", "1a", 0, 0, 0], ["C", "2i", 0.014, 0.7718, 0.3802], ["C", "2i", 0.0738, 0.7273, 0.5131], ["C", "2i", 0.2918, 0.961, 0.557], ["C", "2i", 0.3704, 0.8393, 0.7752], ["C", "2i", 0.4852, 0.6987, 0.7705], ["P", "2i", 0.3403, 0.2833, 0.332], ["P", "2i", 0.3738, 0.2734, 0.0174], ["O", "2i", 0.1173, 0.7894, 0.0202], ["O", "2i", 0.181, 0.1196, 0.2378], ["O", "2i", 0.217, 0.1088, 0.9422], ["O", "2i", 0.23, 0.4314, 0.3197], ["O", "2i", 0.2623, 0.4214, 0.0149], ["O", "2i", 0.3389, 0.5404, 0.6975], ["O", "2i", 0.463, 0.3045, 0.5029], ["O", "2i", 0.4719, 0.7091, 0.0562]], "relaxed_in": "r²SCAN+rVV10", "starting_structure": "a measured one from the Crystallography Open Database"}, "values": {"sites": {"N1": {"Vzz_1e21_V_per_m2": 3.08, "asymmetry": 0.68, "Vzz_axis": "at 90° to the line to its nearest atom, an H", "isotope": "14N", "quadrupole_coupling_size_MHz": 1.52, "highest_NQR_line_MHz": 1.4}, "N2": {"Vzz_1e21_V_per_m2": -4.25, "asymmetry": 0.07, "Vzz_axis": "at 87° to its shortest bond (to C)", "isotope": "14N", "quadrupole_coupling_size_MHz": 2.1, "highest_NQR_line_MHz": 1.61}, "H1": {"Vzz_1e21_V_per_m2": 2.94, "asymmetry": 0.08, "isotope": "2H", "quadrupole_coupling_size_MHz": 0.203, "highest_NQR_line_MHz": 0.157}, "H2": {"Vzz_1e21_V_per_m2": 4.08, "asymmetry": 0.14, "isotope": "2H", "quadrupole_coupling_size_MHz": 0.282, "highest_NQR_line_MHz": 0.221}, "H3": {"Vzz_1e21_V_per_m2": 2.94, "asymmetry": 0.08, "isotope": "2H", "quadrupole_coupling_size_MHz": 0.203, "highest_NQR_line_MHz": 0.157}, "H4": {"Vzz_1e21_V_per_m2": 2.36, "asymmetry": 0.16, "isotope": "2H", "quadrupole_coupling_size_MHz": 0.163, "highest_NQR_line_MHz": 0.129}, "H5": {"Vzz_1e21_V_per_m2": 3.25, "asymmetry": 0.16, "isotope": "2H", "quadrupole_coupling_size_MHz": 0.225, "highest_NQR_line_MHz": 0.177}, "H6": {"Vzz_1e21_V_per_m2": 2.65, "asymmetry": 0.1, "isotope": "2H", "quadrupole_coupling_size_MHz": 0.183, "highest_NQR_line_MHz": 0.142}, "H7": {"Vzz_1e21_V_per_m2": 2.84, "asymmetry": 0.1, "isotope": "2H", "quadrupole_coupling_size_MHz": 0.196, "highest_NQR_line_MHz": 0.152}, "H8": {"Vzz_1e21_V_per_m2": 2.23, "asymmetry": 0.17, "isotope": "2H", "quadrupole_coupling_size_MHz": 0.154, "highest_NQR_line_MHz": 0.122}, "H9": {"Vzz_1e21_V_per_m2": 3.4, "asymmetry": 0.18, "isotope": "2H", "quadrupole_coupling_size_MHz": 0.235, "highest_NQR_line_MHz": 0.187}, "H10": {"Vzz_1e21_V_per_m2": 2.82, "asymmetry": 0.09, "isotope": "2H", "quadrupole_coupling_size_MHz": 0.195, "highest_NQR_line_MHz": 0.151}, "H11": {"Vzz_1e21_V_per_m2": 2.69, "asymmetry": 0.09, "isotope": "2H", "quadrupole_coupling_size_MHz": 0.186, "highest_NQR_line_MHz": 0.144}, "Mg": {"Vzz_1e21_V_per_m2": -0.96, "asymmetry": 0.56, "isotope": "25Mg", "quadrupole_coupling_size_MHz": 4.63, "highest_NQR_line_MHz": 1.32}, "C1": {"Vzz_1e21_V_per_m2": -2.73, "asymmetry": 0.24}, "C2": {"Vzz_1e21_V_per_m2": -2.71, "asymmetry": 0.41}, "C3": {"Vzz_1e21_V_per_m2": -1.89, "asymmetry": 0.14}, "C4": {"Vzz_1e21_V_per_m2": 3.75, "asymmetry": 0.41}, "C5": {"Vzz_1e21_V_per_m2": 3.2, "asymmetry": 0.25}, "P1": {"Vzz_1e21_V_per_m2": 3.06, "asymmetry": 0.68}, "P2": {"Vzz_1e21_V_per_m2": 3.42, "asymmetry": 0.62}, "O1": {"Vzz_1e21_V_per_m2": -14.7, "asymmetry": 0.75, "isotope": "17O", "quadrupole_coupling_size_MHz": 9.12, "highest_NQR_line_MHz": 2.52}, "O2": {"Vzz_1e21_V_per_m2": 7.9, "asymmetry": 0.23, "isotope": "17O", "quadrupole_coupling_size_MHz": 4.89, "highest_NQR_line_MHz": 1.45}, "O3": {"Vzz_1e21_V_per_m2": 7.87, "asymmetry": 0.09, "isotope": "17O", "quadrupole_coupling_size_MHz": 4.87, "highest_NQR_line_MHz": 1.46}, "O4": {"Vzz_1e21_V_per_m2": 11.2, "asymmetry": 0.85, "isotope": "17O", "quadrupole_coupling_size_MHz": 6.92, "highest_NQR_line_MHz": 1.88}, "O5": {"Vzz_1e21_V_per_m2": 10.7, "asymmetry": 0.82, "isotope": "17O", "quadrupole_coupling_size_MHz": 6.63, "highest_NQR_line_MHz": 1.81}, "O6": {"Vzz_1e21_V_per_m2": 16.9, "asymmetry": 0.99, "isotope": "17O", "quadrupole_coupling_size_MHz": 10.4, "highest_NQR_line_MHz": 2.77}, "O7": {"Vzz_1e21_V_per_m2": 7.54, "asymmetry": 0.17, "isotope": "17O", "quadrupole_coupling_size_MHz": 4.67, "highest_NQR_line_MHz": 1.39}, "O8": {"Vzz_1e21_V_per_m2": 7.89, "asymmetry": 0.18, "isotope": "17O", "quadrupole_coupling_size_MHz": 4.88, "highest_NQR_line_MHz": 1.46}}}, "ground_state": {"method": "r²SCAN+rVV10", "program": "dft", "energy_above_hull_meV_per_atom": 192, "magnetic_order": "none"}, "notes_on_the_results": {"notes": ["By Löwdin's projections, N1's p orbital along the axis of Vzz holds 1.18 electrons, and the two across it 1.38 each on average; N2's p orbital along the axis of Vzz holds 1.43 electrons, and the two across it 1.20 each on average. These counts move charge from anions to cations, so they compare only between sites with like neighbours, and to about 0.03 electron. In our tests such counts followed large changes of a gradient, but not always those of about 10%.", "Where the asymmetry is near 1, Vzz's sign and axis say little."]}, "run_times": {"this_property": ["r²SCAN+rVV10 single point with electric field gradients (57 atoms, 80 k-points): 14 s on 16 vCPUs (AMD EPYC).", "r²SCAN+rVV10 single point (57 atoms, 80 k-points): 26 s on 16 vCPUs (AMD EPYC).", "Together these used 11 vCPU-minutes."]}}